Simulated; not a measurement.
{"formula": "SrPt2GaSi", "space_group": "P4/nmm", "property": "relaxed structure and formation energy", "method": {"name": "r²SCAN", "program": "our DFT code", "known_error": "On alloys and other crystals with few anions or none in our tests, it missed measured formation enthalpies by 0.05 eV per atom and volumes by 1.5% on average. Its competing phases and elements may have used any of our builds. Put on one zero, their energies agreed within 0.13 meV per atom in nine of ten, but about one magnetic run in fifty ended in another state."}, "notes": ["A learned potential took the relaxation's first steps, and DFT finished it. No distortion of lower symmetry was looked for, except any that an order of spins or orbitals brings, so the crystal may be unstable against one.", "The values with spin–orbit coupling rest on a further run, with no atom moved. All the others leave it out. In our tests on six compounds, our DFT code and VASP differed by 0.01 eV per atom on average in the coupling's effect on the formation energy.", "The hull is built from a list of measured and predicted phases of these elements, in the same method. Most of those were relaxed by a learned potential and then loosely by DFT, which in a few left the potential's cell as it was.", "In our tests the cohesive energies of 22 transition metals missed by 0.4 eV per atom on average, and a compound carries its elements' errors in proportion.", "The states at the Fermi level are averaged over about 0.1 eV.", "A label such as Pt1 counts that element's sites, in the structure's order.", "The formation energy is relative to fcc Sr (ferromagnetic in r²SCAN, unlike the real metal; the moments lower that metal by about 8 meV per Sr atom), fcc Pt, α-Ga and diamond Si."], "structure": {"origin_choice": 2, "cell": {"a": 4.292, "c": 10.335}, "sites": [["Sr", "2c", 0.25, 0.25, 0.256], ["Pt", "2a", 0.75, 0.25, 0], ["Pt", "2c", 0.25, 0.25, 0.613], ["Ga", "2c", 0.25, 0.25, 0.8663], ["Si", "2b", 0.75, 0.25, 0.5]], "relaxed_in": "r²SCAN", "before_relaxation": {"source": "a calculated one from the Open Quantum Materials Database", "space_group": "P4/nmm", "origin_choice": 2, "cell": {"a": 4.354, "c": 10.287}, "sites": [["Sr", "2c", 0.25, 0.25, 0.2559], ["Pt", "2a", 0.75, 0.25, 0], ["Pt", "2c", 0.25, 0.25, 0.612], ["Ga", "2c", 0.25, 0.25, 0.8668], ["Si", "2b", 0.75, 0.25, 0.5]]}}, "values": {"formation_energy_eV_per_atom": -0.939, "energy_above_hull_meV_per_atom": 35, "cohesive_energy_eV_per_atom": 5.07, "band_gap_eV": 0.0, "states_at_fermi_level_per_eV_per_atom": 0.54, "unenhanced_sommerfeld_coefficient_mJ_per_K2_per_mol_of_atoms": 1.28, "density_g_per_cm3": 10.04, "volume_Å3_per_atom": 19.03, "magnetic_order": "none", "formation_energy_with_spin_orbit_eV_per_atom": -0.922, "band_gap_with_spin_orbit_eV": 0.0, "states_at_fermi_level_with_spin_orbit_per_eV_per_atom": 0.52, "dimensions_of_bonding": 3, "is_polar": false, "nearest_neighbours_Å": {"Pt–Si": 2.44, "Pt–Ga": 2.55, "Sr–Ga": 3.29}, "neighbours": {"Sr": "4 Ga at 3.29 Å, 4 Si at 3.31 Å and 8 Pt (4 at 3.32 and 4 at 3.41 Å)", "Pt1": "4 Ga at 2.55 Å, 4 Pt at 3.03 Å and 4 Sr at 3.41 Å [distorted cuboctahedron]", "Pt2": "4 Si at 2.44 Å, 1 Ga at 2.62 Å and 4 Sr at 3.32 Å", "Ga": "5 Pt (4 at 2.55 and 1 at 2.62 Å) and 4 Sr at 3.29 Å", "Si": "4 Pt at 2.44 Å, 4 Si at 3.03 Å and 4 Sr at 3.31 Å"}, "lowest_mixture_of_other_formulas": [{"formula": "SrPt2Ga2", "space_group": "P4/nmm", "share_of_atoms": 0.5, "formation_energy_eV_per_atom": -0.935, "structure_is_from": "Alexandria"}, {"formula": "SrPt2Si2", "space_group": "C2/c", "share_of_atoms": 0.5, "formation_energy_eV_per_atom": -1.004, "structure_is_from": "our own calculations"}], "energy_above_that_mixture_meV_per_atom": 31}, "notes_on_the_results": {"notes": ["The crystal lies 35 meV per atom above another structure of this formula, one from OQMD in space group P4/nmm too but with its atoms arranged differently. That structure has a formation energy of −0.974 eV per atom and 19.1 Å³ per atom, and is listed with 10 atoms in its primitive cell. On its own mesh of k-points, that structure's gap is zero in r²SCAN.", "No lower state came from starting with parallel or opposed spins. The first, coarse run had moments, which died in the relaxation."]}, "run_times": {"relaxation_and_ground_state": ["The learned potential PET-MAD, first guess at the structure, which DFT may not use (10 atoms): 18 s on 4 vCPUs (AMD EPYC).", "Our DFT code, r²SCAN single point, 9 runs (10 atoms): from 11 s (196 k-points, light settings) to 32 s (192 k-points, spin-polarised, light settings) on 4 vCPUs (Intel Xeon), summing to 3.1 min.", "Our DFT code, r²SCAN single point, 3 runs (20 atoms, spin-polarised, light settings): from 10 s (100 k-points) to 17 s (98 k-points) on 16 vCPUs, summing to 39 s.", "Our DFT code, r²SCAN relaxation, 2 runs (10 atoms, 196 k-points, spin-polarised): 30 s (8 steps) and 57 s (9 steps) on 16 vCPUs (Intel Xeon).", "Our DFT code, r²SCAN single point with band energies (10 atoms, 256 k-points, bands at 126 k-points): 9 s on 16 vCPUs (AMD EPYC).", "Our DFT code, r²SCAN single point with density of states (10 atoms, 147 k-points, 1,176-point k-mesh for the density of states): 26 s on 4 vCPUs (Intel Xeon).", "Our DFT code, r²SCAN+SOC single point with density of states (10 atoms, 147 k-points, 1,176-point k-mesh for the density of states): 43 s on 16 vCPUs (Intel Xeon).", "Together these used 63 vCPU-minutes."]}}